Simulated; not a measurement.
{"formula": "HfAg4", "space_group": "I4/m", "property": "plasma frequency and Fermi velocity", "method": {"name": "r²SCAN", "program": "The DFT code and BoltzTraP2 26.3.1", "known_error": "In our tests on 28 metals, its plasma frequencies missed the measured ones by 13% in the median and were mostly too high, most of all in the magnets Fe and FeSn, at 1.7 and 2.6 times the measured."}, "notes": ["BoltzTraP2 interpolated the bands from 352 irreducible k-points. The sums over the Fermi surface are at 300 K, without spin–orbit coupling. The plasma frequency is Drude's, unscreened. All electrons are taken to have one mean free path λ, which isn't calculated. Correlations that make electrons heavier are left out."], "values": {"plasma_frequency_eV": 3.58, "rms_fermi_velocity_1e5_m_per_s": 6.31, "resistivity_times_mean_free_path_1e-16_ohm_m2": 26.1, "lowest_plasma_frequency_eV": 3.28, "highest_plasma_frequency_eV": 4.11, "resistivity_times_mean_free_path_along_best_axis_1e-16_ohm_m2": 20.2, "resistivity_times_mean_free_path_along_worst_axis_1e-16_ohm_m2": 30.5}, "structure": {"cell": {"a": 6.671, "c": 3.98}, "sites": [["Hf", "2a", 0, 0, 0], ["Ag", "8h", 0.201, 0.3962, 0]], "relaxed_in": "r²SCAN", "starting_structure": "a calculated one from the Alexandria database"}, "ground_state": {"method": "r²SCAN", "program": "dft", "energy_above_hull_meV_per_atom": 57, "magnetic_order": "none"}, "notes_on_the_results": {"notes": ["The plasma frequency is 3.28 eV in the ab plane and 4.11 along c, with a root mean square of 3.58. On their own k-mesh, these sums have 0.22 states per eV and atom at the Fermi level.", "The resistivity times λ is 30.5 × 10⁻¹⁶ Ω m² in the ab plane and 20.2 along c, with a harmonic mean of 26.1."]}, "run_times": {"this_property": ["r²SCAN single point with band energies, 3 runs (5 atoms, 500 k-points): from 15 s (bands at 125 k-points) to 24 s (bands at 320 k-points) on 4 vCPUs (AMD EPYC), summing to 55 s.", "BoltzTraP2, band interpolation and Boltzmann transport, 2 runs (5 atoms, 4 bands): 9 s (352 irreducible k-points) and 11 s (125 irreducible k-points) on 4 vCPUs (AMD EPYC).", "Together these used 5.0 vCPU-minutes."]}}